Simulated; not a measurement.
{"formula": "Ag2ScInO4", "space_group": "P-3m1", "property": "point defect", "of": {"defect": "Sc vacancy"}, "method": {"name": "HSE06 supercell at one k-point, with the atoms held where r²SCAN left them after a search in PBEsol, and corrected for its size", "program": "VASP 6.6.1, with our DFT code for the band gap and the permittivities, and pydefect 0.10.1 for the correction", "known_error": "This sort of defect wasn't checked systematically, but donors' levels deeper than 0.1 eV were 0.3 eV from measured ones on average, and anion vacancies' 0.5 eV; it binds localised holes less deeply than our study in r²SCAN, by up to 2 eV in the widest gaps."}, "notes": ["Charges from +1 to −3 were calculated, in a supercell of 72 atoms whose images lie 9.7 Å apart. There, at one mean-value k-point, away from Γ, VASP relaxed 25 defect structures with PBEsol, and then, with r²SCAN, the best at each charge that the defect held. A relaxation stops, often at its first step in the second functional, once it is predicted to gain under 4 meV more in the first or 8 meV in the second, and that gain is counted. One that runs out of steps may have up to 50 meV left. The size correction (after Kumagai and Oba) uses a static permittivity of 7.9 to 11.8 by axis.", "At a charge of −1 or above, the vacancy's holes can bond the anions around it in many ways. So further starting structures brought those anions together, or moved one towards the empty site. The most promising new structures, if any, were also relaxed in r²SCAN, and count where it finds them clearly lower. A still lower one isn't ruled out.", "Only the nearest neighbours are listed, so longer bonds may be left out.", "The remaining notes are on the crystal's structure and ground state.", "r²SCAN puts Cu's and Ag's filled d levels too high, so such a compound's gap is typically 0.8 to 1.5 eV too narrow, and can close."], "caution": "Some of these results are doubtful; see the notes after them.", "values": {"host_band_gap_eV": 2.18, "stable_charges": null, "transition_levels": [{"charges": "+1/-1", "above_valence_band_eV": null, "below_conduction_band_eV": null}, {"charges": "-1/-2", "above_valence_band_eV": 0.65, "below_conduction_band_eV": 1.53}, {"charges": "-2/-3", "above_valence_band_eV": 1.32, "below_conduction_band_eV": 0.86}]}, "structure": {"cell": {"a": 3.243, "c": 12.524}, "sites": [["Ag", "2d", "1/3", "2/3", 0.246], ["Sc", "1a", 0, 0, 0], ["In", "1b", 0, 0, 0.5], ["O", "2d", "1/3", "2/3", 0.0805], ["O", "2d", "1/3", "2/3", 0.4126]], "relaxed_in": "r²SCAN", "starting_structure": "a calculated one from the Open Quantum Materials Database"}, "ground_state": {"method": "r²SCAN", "program": "our DFT code", "energy_above_hull_meV_per_atom": 3, "magnetic_order": "none"}, "notes_on_the_results": {"notes": ["VASP then ran HSE06 on four of the defect's structures and on the perfect cell, with the atoms held. Those are the states that were stable in r²SCAN or might become so, and the hybrid hasn't tested any other charge. The valence-band top is the perfect cell's highest level, moved by r²SCAN's step from its k-point to the true top, and the gap of 2.2 eV is HSE06's by our DFT code.", "As the Fermi level rises through the gap, the defect's charge seems to go from +1 to −1, then −2, then −3. (+1/−1) isn't settled: at a charge of 0, its hole might trap itself in so polar a crystal, and no distortion that would trap it was calculated. Whatever that state's energy, the charges +1 and −1 cross 0.30 eV above the valence-band top and 1.87 eV below the conduction-band bottom, so the acceptor level is at least that deep. The charge of +1 may not be stable at all, since the state at a charge of 0 may lie lower. (−1/−2) lies 0.65 eV above the valence-band top and 1.53 eV below the conduction-band bottom. (−2/−3) lies 1.32 eV above the valence-band top and 0.86 eV below the conduction-band bottom.", "Counting from the valence-band top, the study from r²SCAN's energies, in the same gap, has (+1/−1) unsettled at 0.23 eV; (−1/−2) unsettled at 0.43 eV; (−2/−3) at 1.32 eV. That study's energy at a charge of −2 isn't plain r²SCAN's, whose self-interaction tends to spread a carrier. The trapped hole's energy is taken from its orbital, as calculated in the same structure without that carrier.", "At a charge of −3, its 6 nearest O (at first 2.13 Å away) move about 0.3 Å outwards. At a charge of −2, with one unpaired electron and 70% of the atoms' spin on one O, its 6 nearest O (at first 2.13 Å away) move about 0.25 Å outwards. At a charge of −1, its 6 nearest O (at first 2.13 Å away) move by up to 0.4 Å outwards and 0.4 Å inwards, and two O have formed a bond of 1.54 Å. At a charge of +1, one O atom nearby moves 1.7 Å towards the site, and then has 2 O at 1.50 Å.", "At a charge of +1, HSE06 leaves a force of 1.4 eV/Å, net of any in the perfect cell, on an atom, so that state might gain up to some tenths of an eV by relaxing. With self-interaction taken out, the study in r²SCAN traps a hole 1.32 eV from the valence-band top, at a charge of −2. Methods can differ by half an eV or more on such a carrier, even on one structure."]}, "run_times": {"this_property": ["Our DFT code, r²SCAN single point (8 atoms, 98 k-points): 7 s on 4 vCPUs (Intel Xeon).", "Our DFT code, HSE06 single point with band energies (8 atoms, 225 k-points, bands at 2 k-points): 63 s on 16 vCPUs (AMD EPYC).", "Our DFT code, r²SCAN single point with band energies (8 atoms, 225 k-points, bands at 4 k-points): 7 s on 4 vCPUs (Intel Xeon).", "Our DFT code, r²SCAN DFPT Γ-point phonons, permittivity and Born charges with their ground state (8 atoms, 225 k-points, further k-points of its own for the field's response): 25 s on 16 vCPUs (AMD EPYC).", "pydefect, finite-size charge corrections, 37 runs: 2 to 5 s each on 4 vCPUs, summing to 90 s.", "Its runs, timed or not, include those on the perfect crystal, and the semilocal search for the defect's structures."]}}